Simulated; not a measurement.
{"material": "Fm-3m TiN(100) on Pm-3m YAg(110)", "family": "joints between two conductors", "design": {"substrate": "YAg", "film": "TiN", "fit": 1}, "method": "One abrupt interface between two stoichiometric slabs in vacuum, at 0 K, with the film strained to the substrate. Indices are on the axes of each space group's standard setting. Each crystal was relaxed beforehand in r²SCAN+rVV10 in VASP. The learned potential PET-MAD ranked its faces and endings, and with D3 chose the arrangement, and but for magnetic metals and some other magnets set the film's thinning and inner displacements and each slab's far face, which DFT holds as they are. r²SCAN+rVV10 in our DFT code (PAW, 480 eV, dipole correction) relaxed up to 6 Å on each side of the interface, and the same atoms of each slab alone, for up to three pairs of endings. The values are those of the pair with the highest work of separation less the cost of its two cuts, which is the potential's less what the bare slabs gain in DFT.", "check_against_measurements": {"summary": "The works were compared with published values for 30 pairs. The 6 pairs of solid elements, whose values rest on estimated surface energies, were 0.27 J/m² off (root mean square), but the 24 of a metal on a carbide, nitride or boride, mostly measured as liquid drops and then raised by 28% (the median by which the solid metals' calculated surface energies exceed their liquids' measured surface tensions), were 1.3 J/m² too high on average, and their differences hardly beat predicting none (1.15 against 1.26 J/m²). The work functions of 41 faces, nearly all of elements, were 0.31 eV off, and 0.11 eV too low on average. Works between other compounds, and the distance, are unchecked. About a fifth of the library was added after this comparison: most of its magnets, ordered alloys and semimetals, every crystal of over 24 atoms, and those with Pr, Nd or a noble gas.", "properties": {"work of separation": {"bar": "missed, with an error in a change of 1.18 J/m², against a bar of 0.45 and 1.44 for predicting no change", "least_change_taken_as_resolved": "1.45 J/m²"}, "contact potential": {"bar": "missed, with an error in a change of 0.41 eV, against a bar of 0.30 and 0.82 for predicting no change", "least_change_taken_as_resolved": "0.45 eV"}}}, "warnings": ["Nothing tests how far the two crystals would react in time, or whether this interface could be grown. Other faces, endings or oxygen contents can give very different values."], "substrate": {"formula": "YAg", "space_group": "Pm-3m", "lattice_lengths_A": [3.61, 3.61, 3.61], "face": "(110)", "cells_in_the_ending": 1, "outer_planes_before_relaxing": "YAg, YAg at 2.6 Å", "on_the_relaxed_bare_face": "each element's outermost atom lies at a depth of 0.0 Å for Y and 0.3 Å for Ag", "bare_work_function_eV": 3.4}, "film": {"formula": "TiN", "space_group": "Fm-3m", "lattice_lengths_A": [4.233, 4.233, 4.233], "face": "(100)", "cells_in_the_ending": 1, "outer_planes_before_relaxing": "TiN, TiN at 2.1 Å", "on_the_relaxed_bare_face": "each element's outermost atom lies at a depth of 0.0 Å for N and 0.2 Å for Ti", "note": "The lattice lengths are the unstrained crystal's, and the bare levels the strained film's.", "bare_work_function_eV": 2.88}, "fit": "6 cells of TiN(100) on 3 of YAg(110), with [011] along [1-11], in 55.3 Å² and 102 atoms; the film is strained by +4.5% and −1.5% in the plane and −0.4% along its normal", "values": {"work_of_separation_J_per_m2": 1.9, "shortest_distance_across_A": 2.35, "contact_potential_eV": -0.52}, "standard_errors": {}, "definitions": {"work_of_separation_J_per_m2": "The energy to part the interface into two relaxed slabs, with the film still strained.", "shortest_distance_across_A": "The shortest distance between an atom of the substrate and one of the film.", "contact_potential_eV": "The film's work function less the substrate's, on the bare faces that join."}, "search": ["the learned potential PET-MAD, with D3's dispersion, relaxed 32 placings, and has a work of separation of 1.89 J/m² for this one", "YAg ends, before relaxing and in one cell of its face, in YAg, YAg at 2.6 Å", "TiN ends, before relaxing and in one cell of its face, in TiN, TiN at 2.1 Å"], "other_endings": [], "bonding": "shortest distance across 2.35 Å (N–Y, the film's atom first); contacts within 1.17 times their covalent radii and 0.7 Å of both atoms' shortest: N–Y 5.4 per nm² at 2.35–2.41 Å, N–Ag 1.8 per nm² at 2.41 Å, Ti–Ag 7.2 per nm² at 3.02–3.17 Å", "structure": {"cell_A": [[3.61, 5.105, 0.0], [-7.22, 5.105, 0.0], [0.0, 0.0, 38.4]], "symbols": "Y Ag Y Ag Y Ag Y Ag Y Ag Y Ag Y Ag Y Ag Y Ag Y Ag Y Ag Y Ag Y Ag Y Ag Y Ag Ti N Ti N Ti N Ti N Ti N Ti N Ti N Ti N Ti N Ti N Ti N Ti N Ti N Ti N Ti N Ti N Ti N Ti N Ti N Ti N Ti N Ti N Ti N Ti N Ti N Ti N Ti N Ti N Ti N Ti N Ti N Ti N Ti N Ti N Ti N Ti N", "substrate_atoms": 30, "positions_from_the_learned_potential_A": [[-3.61, 5.1, 7.6], [-1.81, 7.65, 7.81], [-3.61, 7.65, 10.18], [-1.8, 5.1, 10.07], [-3.61, 5.11, 12.71], [-1.8, 7.66, 12.71], [-3.63, 7.58, 15.27], [-1.7, 5.1, 15.32], [-3.61, 5.09, 17.81], [-1.82, 7.66, 17.8], [-3.61, 10.21, 7.6], [-5.42, 7.65, 7.81], [-0.0, 2.55, 10.18], [-5.41, 5.1, 10.07], [0.0, 0.0, 12.71], [1.8, 2.55, 12.71], [-0.0, 2.55, 15.24], [-5.52, 5.12, 15.32], [-3.84, 9.84, 17.82], [1.51, 2.3, 17.75], [0.0, 5.1, 7.6], [-1.81, 2.55, 7.81], [-0.0, 7.65, 10.18], [1.81, 5.1, 10.07], [-0.0, 5.11, 12.71], [-1.8, 2.55, 12.71], [-3.59, 2.63, 15.25], [1.81, 5.1, 15.12], [0.25, 5.51, 17.81], [-1.47, 2.83, 17.77], [-3.61, 5.09, 30.64], [-5.72, 4.67, 30.8], [-5.72, 4.67, 28.66], [-3.61, 5.09, 28.67], [-3.61, 5.1, 26.58], [-5.72, 4.67, 26.56], [-5.72, 4.68, 24.47], [-3.61, 5.1, 24.47], [-3.61, 5.1, 22.33], [-5.71, 4.67, 22.38], [-5.69, 4.67, 20.4], [-3.61, 5.09, 20.17], [-1.2, 3.39, 30.64], [-3.31, 2.97, 30.8], [-3.31, 2.97, 28.66], [-1.2, 3.39, 28.67], [-1.21, 3.4, 26.58], [-3.31, 2.97, 26.56], [-3.31, 2.97, 24.46], [-1.21, 3.39, 24.49], [-1.21, 3.38, 22.4], [-3.31, 2.96, 22.36], [-3.34, 2.92, 20.33], [-1.2, 3.39, 20.29], [-6.02, 6.8, 30.64], [-0.9, 1.27, 30.8], [-0.91, 1.27, 28.66], [-6.02, 6.8, 28.67], [-6.02, 6.8, 26.58], [-0.9, 1.27, 26.56], [-0.91, 1.26, 24.46], [-6.02, 6.8, 24.48], [1.2, 1.7, 22.39], [-0.91, 1.26, 22.36], [-0.91, 1.33, 20.34], [1.2, 1.69, 20.28], [-1.81, 7.65, 30.64], [-3.91, 7.22, 30.8], [-3.91, 7.22, 28.66], [-1.81, 7.65, 28.67], [-1.81, 7.65, 26.58], [-3.91, 7.22, 26.56], [-3.92, 7.22, 24.46], [-1.81, 7.65, 24.5], [-1.81, 7.65, 22.43], [-3.91, 7.23, 22.35], [-3.88, 7.27, 20.32], [-1.81, 7.65, 20.36], [0.6, 5.95, 30.64], [-1.5, 5.52, 30.8], [-1.51, 5.52, 28.66], [0.6, 5.95, 28.67], [0.6, 5.95, 26.58], [-1.51, 5.52, 26.56], [-1.51, 5.52, 24.47], [0.6, 5.94, 24.47], [0.59, 5.93, 22.32], [-1.51, 5.51, 22.38], [-1.53, 5.52, 20.39], [0.55, 5.91, 20.19], [-4.21, 9.35, 30.64], [0.9, 3.82, 30.8], [0.9, 3.82, 28.66], [-4.21, 9.35, 28.67], [-4.22, 9.35, 26.58], [0.9, 3.82, 26.56], [0.9, 3.82, 24.46], [-4.21, 9.35, 24.47], [-4.21, 9.36, 22.32], [0.91, 3.82, 22.36], [0.9, 3.76, 20.34], [-4.16, 9.39, 20.2]], "relaxed_positions_A": [[-3.61, 5.1, 7.6], [-1.81, 7.65, 7.81], [-3.61, 7.65, 10.18], [-1.8, 5.1, 10.07], [-3.61, 5.11, 12.71], [-1.8, 7.66, 12.71], [-3.62, 7.57, 15.27], [-1.68, 5.08, 15.32], [-3.61, 5.1, 17.79], [-1.81, 7.65, 17.91], [-3.61, 10.21, 7.6], [-5.42, 7.65, 7.81], [-0.0, 2.55, 10.18], [-5.41, 5.1, 10.07], [0.0, 0.0, 12.71], [1.8, 2.55, 12.71], [-0.0, 2.55, 15.24], [-5.54, 5.14, 15.32], [-3.85, 9.79, 17.79], [1.47, 2.27, 17.76], [0.0, 5.1, 7.6], [-1.81, 2.55, 7.81], [-0.0, 7.65, 10.18], [1.81, 5.1, 10.07], [0.0, 5.11, 12.71], [-1.8, 2.55, 12.71], [-3.6, 2.65, 15.27], [1.8, 5.1, 15.12], [0.26, 5.53, 17.79], [-1.45, 2.85, 17.78], [-3.61, 5.09, 30.61], [-5.72, 4.67, 30.78], [-5.72, 4.67, 28.63], [-3.61, 5.09, 28.65], [-3.61, 5.1, 26.56], [-5.72, 4.67, 26.53], [-5.71, 4.67, 24.44], [-3.61, 5.1, 24.46], [-3.61, 5.1, 22.34], [-5.71, 4.67, 22.35], [-5.68, 4.65, 20.37], [-3.61, 5.1, 20.14], [-1.2, 3.39, 30.61], [-3.31, 2.97, 30.78], [-3.31, 2.97, 28.63], [-1.2, 3.39, 28.65], [-1.21, 3.39, 26.56], [-3.31, 2.97, 26.53], [-3.31, 2.96, 24.43], [-1.2, 3.39, 24.47], [-1.21, 3.4, 22.37], [-3.31, 2.96, 22.33], [-3.33, 2.92, 20.32], [-1.2, 3.38, 20.26], [-6.02, 6.8, 30.61], [-0.9, 1.27, 30.78], [-0.9, 1.27, 28.63], [-6.02, 6.8, 28.65], [-6.02, 6.8, 26.56], [-0.9, 1.27, 26.53], [-0.91, 1.27, 24.43], [-6.02, 6.8, 24.47], [1.21, 1.69, 22.37], [-0.91, 1.27, 22.34], [-0.88, 1.34, 20.33], [1.2, 1.7, 20.26], [-1.81, 7.65, 30.61], [-3.91, 7.22, 30.78], [-3.91, 7.22, 28.63], [-1.81, 7.65, 28.65], [-1.81, 7.65, 26.56], [-3.91, 7.22, 26.53], [-3.92, 7.23, 24.43], [-1.81, 7.65, 24.47], [-1.81, 7.65, 22.39], [-3.91, 7.23, 22.33], [-3.9, 7.27, 20.32], [-1.81, 7.65, 20.32], [0.6, 5.94, 30.61], [-1.5, 5.52, 30.78], [-1.51, 5.52, 28.63], [0.6, 5.94, 28.65], [0.6, 5.95, 26.56], [-1.5, 5.52, 26.53], [-1.51, 5.52, 24.44], [0.6, 5.94, 24.45], [0.6, 5.93, 22.32], [-1.51, 5.52, 22.35], [-1.54, 5.54, 20.36], [0.55, 5.91, 20.15], [-4.21, 9.35, 30.61], [0.9, 3.82, 30.78], [0.9, 3.82, 28.63], [-4.21, 9.35, 28.65], [-4.21, 9.35, 26.56], [0.9, 3.82, 26.53], [0.9, 3.82, 24.43], [-4.21, 9.35, 24.45], [-4.21, 9.37, 22.33], [0.9, 3.82, 22.34], [0.88, 3.75, 20.33], [-4.16, 9.39, 20.15]], "largest_force_eV_per_A": 0.068}, "run_times": ["structure search with the learned potential PET-MAD and D3 (102 atoms): 143 s on 16 vCPUs (AMD EPYC).", "r²SCAN+rVV10 relaxation of a slab in our DFT code, 3 runs (30 to 102 atoms): 48 to 164 s each on 16 vCPUs (AMD EPYC).", "r²SCAN+rVV10 single point of a slab in our DFT code, 3 runs (30 to 102 atoms): 24 to 268 s each on 16 vCPUs (AMD EPYC, Intel Xeon)."]}